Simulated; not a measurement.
{"material": "amorphous Al₃₆Zr₃₁Hf₂₂La₁₁ oxynitride with 7% N", "family": "amorphous high-κ oxides", "design": {"base": "Al", "second": "Hf", "second_percent": 22, "third": "La", "third_percent": 11, "fourth": "Zr", "fourth_percent": 31, "nitrogen": 7}, "nominal_atomic_percent": {"Al": 13.31, "Hf": 8.13, "La": 4.07, "N": 4.41, "O": 58.62, "Zr": 11.46}, "method": "One cell of this glass, which learned potentials quenched from the melt and DFT then relaxed. One cell's values scatter about the glass's. Springs kept the hot anions from pairing. So fast a quench leaves more disorder than a real glass has, and the composition may really crystallise or unmix. VASP then calculated the cells in r²SCAN+rVV10 at one k-point, without spin. A cell counts as relaxed if no force is over 0.15 eV/Å. A learned potential proposes how the ions follow a strain or a field, and directions in which it slides are pinned. That can leave one cell's modulus a fifth too high. The moduli are Voigt's averages, an upper bound. Neighbours are counted within 1.32 times the cation's usual distance to its three nearest anions, and their means are over the cations. The mean bond length averages each kind of bond's median. The formation energy is from the elements' crystals and molecules, whose runs had their own cutoff and k-meshes, with no correction. The electrons' responses are plain r²SCAN's. The spectrum is of independent electrons on a finer mesh, with the empty bands raised by HSE06's shift. Tauc's line is fitted where α is 30,000 to 200,000 per cm, and no gap is given where it ends well below the cells' lowest transitions. The index is at 633 nm, from ε∞ in a finite field, with that spectrum's dispersion.", "check_against_measurements": {"summary": "Against measurements on dense films and bulk glasses of oxides and oxynitrides, this method's mean error, and its root-mean-square error in a change, were: density 1% low and 5% (45 cases); Young's modulus 18% low and 21% (29 cases); index 1% high and 3% (34 cases); dielectric constant κ 3% low and 37% (76 cases); Tauc gap 13% low and 23% (31 cases, and 1 with no value). Over amorphous materials of all sorts, they were 1% high and 2% for 50 bond lengths, and 1% high and 13% for 53 coordination numbers. No formation energy or thermal conductivity was compared.", "properties": {"density": {"bar": "met", "least_change_taken_as_resolved": "12%"}, "Young's modulus": {"bar": "missed, with an error in a change of 21% (23% among films), against a bar of 11% and 64% for predicting no change", "least_change_taken_as_resolved": "26%"}, "refractive index": {"bar": "missed, with an error in a change of 4.1% among films, against a bar of 3.5% and 19% for predicting no change", "least_change_taken_as_resolved": "7%"}, "dielectric constant κ": {"bar": "missed, with an error in a change of 37% (45% among films), against a bar of 15% and 90% for predicting no change", "least_change_taken_as_resolved": "57%"}, "Tauc gap": {"bar": "missed, with an error in a change of 23%, against a bar of 9% and 39% for predicting no change", "least_change_taken_as_resolved": "26%"}, "mean bond length": {"bar": "missed, with an error in a change of 2.7% among films, against a bar of 2% and 22% for predicting no change", "least_change_taken_as_resolved": "4%"}, "mean coordination number": {"bar": "missed, with an error in a change of 13% (15% among films), against a bar of 10% and 69% for predicting no change", "least_change_taken_as_resolved": "17%"}}}, "known_limit": "In the comparison with measurements, five of nine films with much La or Zr had a calculated κ of 1.6 to 1.8 times the measured one, though two of LaLuO₃ had a third too little. So a rise in κ that comes from adding either may not be real.", "atoms_in_the_cell": {"Al": 14, "Hf": 8, "La": 4, "N": 4, "O": 59, "Zr": 11}, "density_g_per_cm3": 5.815, "youngs_modulus_gpa": 120.714, "mean_coordination": 5.73, "mean_bond_length_angstrom": 2.085, "formation_energy_ev_per_atom": -3.391, "bulk_modulus_gpa": 107.222, "shear_modulus_gpa": 45.991, "failures": [], "structure_from_the_learned_potential": {"cubic_cell_side_angstrom": 10.778, "positions_angstrom": {"Al": [[2.935, 1.172, 4.54], [1.482, 5.777, 8.965], [4.96, 3.039, 5.018], [7.215, 6.124, 6.759], [1.668, 8.493, 1.667], [10.168, 6.868, 0.16], [1.433, 3.401, 0.592], [2.196, 2.743, 8.792], [7.565, 5.441, 9.956], [8.264, 0.665, 0.432], [2.814, 3.569, 3.221], [4.396, 9.47, 4.107], [6.12, 2.915, 10.735], [6.263, 10.104, 2.058]], "Hf": [[10.213, 1.393, 6.164], [7.161, 8.538, 10.535], [3.388, 0.777, 1.124], [6.885, 0.646, 4.913], [2.106, 7.456, 4.989], [9.093, 3.805, 1.116], [4.982, 0.501, 8.901], [4.59, 5.072, 8.03]], "La": [[4.392, 5.619, 0.871], [2.136, 10.427, 7.126], [9.748, 8.657, 5.839], [0.212, 10.469, 10.188]], "N": [[8.298, 6.808, 0.178], [8.417, 0.002, 6.107], [9.19, 7.441, 3.392], [8.844, 4.665, 2.993]], "O": [[2.992, 10.164, 4.833], [0.626, 5.259, 7.52], [2.898, 7.667, 0.743], [7.1, 5.748, 4.833], [10.606, 10.63, 7.482], [2.043, 1.85, 10.601], [4.484, 4.174, 3.632], [0.676, 2.405, 7.814], [2.467, 1.75, 2.863], [3.013, 2.899, 5.142], [9.708, 0.469, 1.576], [4.582, 10.172, 2.491], [1.243, 8.495, 6.361], [0.01, 2.786, 1.471], [10.427, 3.546, 5.778], [7.87, 7.778, 6.86], [7.48, 10.749, 3.122], [1.131, 1.085, 5.077], [8.722, 2.436, 7.231], [10.382, 10.009, 3.75], [7.742, 2.317, 0.871], [2.904, 3.986, 7.672], [5.999, 0.465, 7.056], [5.606, 6.375, 2.728], [2.694, 4.139, 1.532], [4.782, 1.294, 4.616], [1.877, 9.34, 9.16], [5.402, 7.563, 10.284], [5.913, 9.524, 5.004], [1.481, 7.464, 3.084], [4.388, 9.359, 7.979], [8.879, 9.562, 0.141], [0.337, 6.916, 9.534], [1.32, 4.334, 3.763], [4.834, 2.054, 0.824], [9.085, 1.008, 9.673], [10.773, 8.297, 1.105], [3.054, 5.813, 5.627], [8.624, 5.022, 6.715], [3.171, 6.409, 8.901], [1.746, 10.26, 1.549], [4.839, 4.094, 9.74], [7.028, 9.633, 8.753], [1.39, 4.165, 9.788], [5.464, 6.907, 6.643], [6.775, 4.586, 0.541], [9.446, 1.905, 4.197], [6.647, 10.6, 0.443], [4.071, 10.304, 10.465], [7.076, 8.508, 1.904], [5.245, 4.317, 6.238], [0.451, 6.247, 5.146], [8.99, 4.315, 9.8], [6.838, 2.723, 4.872], [3.374, 1.42, 8.334], [6.436, 1.856, 9.258], [10.653, 5.442, 1.141], [6.705, 5.587, 8.442], [4.021, 7.769, 4.279]], "Zr": [[1.584, 4.344, 5.909], [3.516, 8.371, 9.721], [0.122, 1.109, 3.069], [6.161, 8.935, 6.953], [7.606, 6.42, 2.592], [7.916, 0.748, 8.053], [5.016, 5.965, 4.69], [8.483, 3.899, 4.921], [9.194, 9.223, 2.293], [10.739, 5.916, 3.185], [9.914, 3.977, 7.966]]}}, "structure_relaxed_by_dft": {"cubic_cell_side_angstrom": 10.762, "positions_angstrom": {"Al": [[2.955, 1.168, 4.529], [1.504, 5.745, 8.944], [4.978, 3.019, 5.017], [7.212, 6.111, 6.741], [1.635, 8.499, 1.696], [10.183, 6.852, 0.158], [1.413, 3.415, 0.601], [2.229, 2.718, 8.801], [7.58, 5.432, 9.933], [8.213, 0.663, 0.419], [2.827, 3.576, 3.21], [4.379, 9.438, 4.103], [6.115, 2.937, 10.684], [6.2, 10.06, 1.987]], "Hf": [[10.201, 1.38, 6.109], [7.148, 8.487, 10.485], [3.352, 0.773, 1.124], [6.878, 0.632, 4.841], [2.08, 7.419, 5.036], [9.063, 3.797, 1.117], [5.036, 0.467, 9.0], [4.608, 5.077, 8.009]], "La": [[4.381, 5.645, 0.861], [2.149, 10.458, 7.139], [9.743, 8.636, 5.806], [0.173, 10.468, 10.164]], "N": [[8.328, 6.815, 0.115], [8.407, 0.005, 6.046], [9.158, 7.458, 3.406], [8.836, 4.678, 2.992]], "O": [[3.017, 10.168, 4.869], [0.641, 5.241, 7.503], [2.861, 7.671, 0.762], [7.084, 5.763, 4.814], [10.567, 10.646, 7.479], [2.005, 1.84, 10.6], [4.49, 4.151, 3.636], [0.741, 2.414, 7.749], [2.493, 1.767, 2.858], [3.041, 2.87, 5.166], [9.669, 0.489, 1.566], [4.539, 10.143, 2.483], [1.26, 8.503, 6.392], [0.007, 2.789, 1.49], [10.429, 3.539, 5.758], [7.848, 7.77, 6.831], [7.44, 10.722, 3.03], [1.145, 1.087, 5.039], [8.746, 2.424, 7.195], [10.327, 10.02, 3.749], [7.705, 2.313, 0.863], [2.939, 3.96, 7.693], [5.994, 0.437, 7.06], [5.549, 6.376, 2.741], [2.706, 4.128, 1.52], [4.805, 1.284, 4.572], [1.851, 9.352, 9.147], [5.371, 7.548, 10.274], [5.914, 9.5, 4.969], [1.451, 7.499, 3.125], [4.388, 9.345, 8.005], [8.82, 9.577, 0.161], [0.402, 6.904, 9.539], [1.367, 4.371, 3.785], [4.827, 1.985, 0.7], [9.053, 1.023, 9.651], [10.736, 8.297, 1.103], [3.039, 5.779, 5.674], [8.608, 4.992, 6.698], [3.182, 6.383, 8.889], [1.692, 10.277, 1.61], [4.871, 4.119, 9.744], [7.034, 9.61, 8.726], [1.384, 4.141, 9.767], [5.446, 6.879, 6.642], [6.801, 4.593, 0.555], [9.432, 1.923, 4.161], [6.568, 10.578, 0.363], [4.001, 10.247, 10.486], [7.03, 8.471, 1.864], [5.265, 4.305, 6.23], [0.4, 6.267, 5.155], [8.999, 4.3, 9.784], [6.836, 2.709, 4.863], [3.422, 1.397, 8.402], [6.462, 1.886, 9.211], [10.651, 5.425, 1.147], [6.714, 5.592, 8.428], [3.983, 7.751, 4.312]], "Zr": [[1.605, 4.266, 5.935], [3.465, 8.349, 9.705], [0.15, 1.099, 3.027], [6.141, 8.934, 6.935], [7.563, 6.406, 2.688], [7.908, 0.746, 8.003], [4.977, 5.949, 4.698], [8.49, 3.867, 4.912], [9.139, 9.232, 2.284], [10.714, 5.919, 3.204], [9.918, 3.953, 7.958]]}}, "run_times": ["melt and quench on the learned potential PET-MAD-S 1.6 (with VASP's single points, to correct its pressure), 6 runs (95 to 100 atoms): 4,884 to 5,285 s each on 4 vCPUs (AMD EPYC).", "r²SCAN+rVV10 relaxation in VASP, 6 runs (95 to 100 atoms): 463 to 1,939 s each on 16 vCPUs (AMD EPYC).", "r²SCAN response to a field in VASP, 4 runs (95 to 100 atoms): 1,751 to 2,971 s each on 16 vCPUs (AMD EPYC, Intel Xeon).", "r²SCAN+rVV10 force constants in VASP, 4 runs (95 to 100 atoms): 707 to 974 s each on 16 vCPUs (AMD EPYC, Intel Xeon).", "r²SCAN+rVV10 elastic constants in VASP, 6 runs (95 to 100 atoms): 811 to 1,879 s each on 16 vCPUs (AMD EPYC).", "HSE06 levels in VASP, 4 runs (95 to 100 atoms): 346 to 473 s each on 16 vCPUs (AMD EPYC).", "r²SCAN optical spectrum in VASP, 4 runs (95 to 100 atoms): 646 to 801 s each on 16 vCPUs (AMD EPYC, Intel Xeon)."]}